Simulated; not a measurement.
{"formula": "C18H14F4I2N4", "space_group": "C2/m", "property": "refractive index and optical absorption", "method": {"name": "r²SCAN+rVV10 by independent particles, moved to HSE06's gap, without excitons, local fields, phonons or spin–orbit coupling", "program": "dft", "known_error": "In our tests on three crystals of molecules or rare-gas atoms the refractive index was 6 to 9% too high, partly because their relaxed cells are denser than the measured ones."}, "notes": ["Local fields, which are strong in a molecule or a molecular ion, would lower the index most along its bonds, and can halve the birefringence. If p, d or f levels of I form a band edge, spin–orbit coupling mixes them, which can brighten a weak or forbidden transition, though not one that parity forbids, and can shrink the spread between polarisations.", "The onsets rest on HSE06's gap, which is too narrow in such crystals, and leave out excitons, which lower a real edge and so take back much of that error, or reverse it. In our two tests, that gap lay 0.3 and 0.4 eV above the measured edge of absorption.", "The remaining notes are on the crystal's structure and ground state.", "In a crystal of molecules, the gap in r²SCAN+rVV10 was typically 35 to 45% narrower than by G₀W₀ in our tests."], "caution": "Some of these results are doubtful; see the notes after them.", "values": {"refractive_index_at_long_wavelengths": 1.83, "electronic_permittivity": 3.36, "refractive_index_at_589_nm": 1.89, "refractive_index_at_589_nm_by_polarisation": {"at 36° from c": 1.58, "at 25° from a": 1.96, "along b": 2.09}, "birefringence_at_long_wavelengths": 0.45, "birefringence_at_589_nm": 0.508, "abbe_number": 21, "onset_of_direct_absorption_at_1_per_μm_eV": 4.27, "onset_above_band_gap_eV": 0.62, "onset_of_direct_absorption_at_10_per_μm_eV": 4.6, "direct_absorption_at_589_nm_per_μm": 0, "efficiency_of_an_ideal_solar_cell_0.5_μm_thick_by_direct_absorption_percent": 0.1}, "structure": {"cell": {"a": 14.158, "b": 15.299, "c": 4.212, "beta": 101.19}, "sites": [["C", "4g", 0, 0.0927, 0], ["C", "4i", 0.2978, 0, 0.3255], ["C", "4i", 0.4553, 0, 0.0709], ["C", "8j", 0.0665, 0.0453, 0.8672], ["C", "8j", 0.1602, 0.422, 0.7435], ["C", "8j", 0.2015, 0.3368, 0.6674], ["H", "4i", 0.2341, 0, 0.4318], ["H", "8j", 0.1682, 0.3177, 0.4205], ["H", "8j", 0.186, 0.2852, 0.8279], ["H", "8j", 0.2789, 0.3418, 0.6788], ["N", "8j", 0.0808, 0.4221, 0.8725], ["I", "4g", 0, 0.229, 0], ["F", "8j", 0.1321, 0.0867, 0.7319]], "relaxed_in": "r²SCAN+rVV10", "starting_structure": "a measured one from the Crystallography Open Database"}, "ground_state": {"method": "r²SCAN+rVV10", "program": "dft", "energy_above_hull_meV_per_atom": 336, "magnetic_order": "none"}, "notes_on_the_results": {"notes": ["Every transition is moved up by 0.91 eV, which makes the least direct gap 3.78 eV, as in HSE06. The band gap in HSE06 is 3.66 eV, and without phonons nothing is absorbed between the two.", "The transition across r²SCAN+rVV10's least direct gap, at Γ, is weak: its Kane energy 2|p|²/m is 0.07 eV, as a mean over polarisations. The first transition at that point whose mean Kane energy is 1 eV or more lies 1.18 eV higher.", "Direct absorption that is under 1 per μm, but can still matter in a thick piece, begins at the least direct gap of 3.78 eV.", "Some polarisation reaches 1 per μm at 3.80 eV, and at 4.63 eV all of them do, a spread of 0.83 eV. The first polarisation lies along b and the last along b, 0° apart. In between, the strongest absorption falls back to 0.26 per μm, at 3.90 eV.", "Up to 11 eV, the mean ε₂, smoothed by 0.1 eV, has 6 peaks, of which the lowest in energy and the most prominent are 5.5 at 5.0 eV, 4.9 at 6.1 eV, 1.8 at 8.0 eV and 3.4 at 9.1 eV.", "Spin–orbit coupling, which is left out, narrows the least direct gap by 0.10 eV, and may move the onsets by as much.", "The remaining notes are on the crystal's structure and ground state.", "Its volume ends 9% smaller and its cell's c ends 8% shorter than in the measured structure from which it began. The calculation leaves out thermal and zero-point expansion."]}, "run_times": {"this_property": ["HSE06 single point with band energies (42 atoms, 24 k-points, bands at 1 k-point): 66 s on 16 vCPUs (Intel Xeon).", "r²SCAN+rVV10 single point with independent-particle optics (42 atoms, 45 k-points, 190 bands, k·p interpolation between the k-points): 49 s on 16 vCPUs (Intel Xeon).", "r²SCAN+rVV10 single point with independent-particle optics (42 atoms, 45 k-points, 1 k-point for the optics, 61 empty bands): 38 s on 16 vCPUs (Intel Xeon).", "Together these used 41 vCPU-minutes."]}}